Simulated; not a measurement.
{"formula": "MgCuAl2", "space_group": "Cmcm", "property": "electron–phonon coupling and superconductivity", "method": {"name": "Harmonic phonons and their coupling to the electrons by linear response in r²SCAN, without spin–orbit coupling, and then the isotropic Eliashberg equations, with an assumed μ* of 0.13, the conventional value (arXiv:cond-mat/9604124), which we take at the phonons' root mean square energy", "program": "dft", "known_error": "In our tests on 39 superconductors it gave 0.3 to 5.5 times the measured transition temperature, and typically 1.3 times, on 20 its λ was typically 1.5 times the value inferred from experiment, and a few metals that hardly superconduct, or don't, got transitions of up to 12 K."}, "notes": ["The mesh of phonons stands for a supercell 12 Å wide. The electrons' smearing of 0.4 eV, with which the phonons were calculated, can hide a weak charge-density wave. For the sums over the Fermi surface, the phonons and their coupling were interpolated onto a much denser mesh.", "With an eighth of the points on the mesh for the Fermi surface, λ comes out within 1%. The full mesh's density of states is within 3% of the converged one. The phonons' own mesh wasn't refined. At q = (0, 0, 0.5), q = (0, 1, 0.5) and q = (0.5, 0.5, 0) in the reciprocal axes of the cell that is given, where a distortion would double the primitive cell, the phonons are merely interpolated, so an instability there could be missed.", "A transition temperature of zero means that none was found down to 0.1 K."], "values": {"electron_phonon_coupling_lambda": 0.26, "lambda_by_the_element_that_moves": {"Mg": 0.06, "Cu": 0.06, "Al": 0.14}, "three_lowest_branches_share_of_lambda_percent": 20, "most_strongly_coupled_share_of_the_zone_that_gives_half_of_lambda_percent": 46, "superconducting_temperature_K": 0.0, "superconducting_temperature_at_other_mu_star_K": {"0.10": 0, "0.16": 0}, "superconducting_temperature_anisotropic_K": 0.0, "sommerfeld_coefficient_with_phonon_enhancement_mJ_per_K2_per_mol_of_formula_units": 3.1, "states_of_both_spins_at_fermi_level_per_eV_per_atom": 0.26, "plasma_energy_eV": 6.5, "root_mean_square_fermi_speed_1e6_m_per_s": 1.01, "coupling_weighted_logarithmic_mean_phonon_energy_meV": 24, "coupling_weighted_root_mean_square_phonon_energy_meV": 29, "lambda_times_mean_square_phonon_energy_meV2": 210, "phonon_energy_below_which_half_of_lambda_lies_meV": 29, "highest_phonon_energy_meV": 42}, "structure": {"cell": {"a": 3.989, "b": 9.224, "c": 7.052}, "sites": [["Mg", "4c", 0, 0.0653, 0.25], ["Cu", "4c", 0, 0.7807, 0.25], ["Al", "8f", 0, 0.3548, 0.0554]], "relaxed_in": "r²SCAN", "starting_structure": "a measured one from the Crystallography Open Database"}, "ground_state": {"method": "r²SCAN", "program": "dft", "energy_above_hull_meV_per_atom": 0, "magnetic_order": "none"}, "run_times": {"this_property": ["r²SCAN single point, 2 runs (8 atoms): 5 s (80 k-points) and 10 s (800 k-points) on 4 vCPUs.", "r²SCAN relaxation, 2 runs (8 atoms, 4 steps): 14 s (288 k-points) and 19 s (800 k-points) on 4 vCPUs (Intel Xeon 6975P-C).", "r²SCAN DFPT electron–phonon coupling with its ground state, Boltzmann resistivity and Eliashberg equations (8 atoms, 324 k-points, 12-point q-mesh, 6,144-point fine k- and q-mesh): 22 min on 60 vCPUs (AMD EPYC).", "Together these used 22 vCPU-hours."]}}